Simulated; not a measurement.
{"formula": "Tl2Ni(H2P2O7)2·2H2O", "space_group": "P-1", "property": "Bader charges", "method": {"name": "r²SCAN+U+rVV10 (U = 2.4 eV on Ni), with Bader's analysis of the density", "program": "our DFT code", "known_error": "In our tests on over 100 crystals, our DFT code's and VASP's mean charges of an element differed by 0.01 e in the median, and by about 0.3 e at most, in perchlorates, where our DFT code's match a calculation with all the electrons."}, "notes": ["Sites are numbered by element in the order of the structure's list, and are given only where an element's atoms differ by 0.05 e or more.", "A Bader charge is not an oxidation state: in a salt it's usually smaller, and in an alloy it also counts how the atoms share the space.", "Our own script averages the atoms' charges, and gives any maximum of the density on a bond between two like atoms of a non-metal or metalloid to those atoms.", "The values leave out spin–orbit coupling.", "The remaining notes are on the crystal's structure and ground state.", "In our tests on oxides of divalent Mn or Ni, the gap in r²SCAN with a U was mostly too narrow, by up to 1.8 eV.", "With spin–orbit coupling a gap in r²SCAN+U+rVV10 is usually too narrow, so it needn't be nearer the real one than the gap without.", "r²SCAN+U+rVV10 can choose the wrong magnetic order, or give one to a crystal that really has none."], "caution": "The crystal's structure or ground state is in some doubt; see the notes after the results.", "values": {"mean_charges_e": {"Tl": 0.87, "Ni": 1.44, "H": 0.66, "P": 3.87, "O": -1.49}, "charges_of_unlike_sites_e": {"O1": -1.26, "O2": -1.61, "O3": -1.53, "O4": -1.53, "O5": -1.53, "O6": -1.49, "O7": -1.53, "O8": -1.48}, "mean_basin_volumes_Å3": {"Tl": 29.1, "Ni": 8.7, "H": 1.4, "P": 2.9, "O": 16.0}}, "structure": {"cell": {"a": 6.87, "b": 7.221, "c": 7.588, "alpha": 80.85, "beta": 70.3, "gamma": 85.49}, "sites": [["Tl", "2i", 0.4102, 0.7844, 0.1981], ["Ni", "1a", 0, 0, 0], ["H", "2i", 0.1117, 0.3312, 0.803], ["H", "2i", 0.1097, 0.1931, 0.6603], ["H", "2i", 0.2406, 0.4681, 0.0513], ["H", "2i", 0.4118, 0.2279, 0.4342], ["P", "2i", 0.1488, 0.2286, 0.2713], ["P", "2i", 0.2689, 0.7027, 0.7372], ["O", "2i", 0.0406, 0.2244, 0.7886], ["O", "2i", 0.0946, 0.7324, 0.6346], ["O", "2i", 0.1842, 0.1104, 0.1162], ["O", "2i", 0.2368, 0.51, 0.8527], ["O", "2i", 0.2238, 0.1455, 0.432], ["O", "2i", 0.2496, 0.4238, 0.184], ["O", "2i", 0.2627, 0.8629, 0.8436], ["O", "2i", 0.4651, 0.7058, 0.558]], "relaxed_in": "r²SCAN+U+rVV10 (U = 2.4 eV on Ni)", "starting_structure": "a calculated one from the Materials Project"}, "ground_state": {"method": "r²SCAN+U+rVV10", "program": "our DFT code", "energy_above_hull_meV_per_atom": 0, "magnetic_order": "ferromagnetic", "kind_of_order_is_decided_in_this_method": false}, "notes_on_the_results": {"notes": ["The remaining notes are on the crystal's structure and ground state.", "The crystal's strongest bonds, judged by their lengths, formed layers before its relaxation, and now form a three-dimensional network.", "The magnetic order is undecided, since the lowest states are too close to rank with confidence.", "The gap depends on the order: in r²SCAN+U+rVV10 and on the same k-points, another state, with opposed spins and no net moment, has a gap that is 0.06 eV wider."]}, "run_times": {"this_property": ["Our DFT code, r²SCAN+U+rVV10 single point with Bader charges (31 atoms, 144 k-points, spin-polarised): 1.9 min on 16 vCPUs (AMD EPYC)."]}}